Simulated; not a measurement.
{"film": "amorphous In–Ga–Zn oxide (In:Ga:Zn = 2:1:1)", "defect": "an oxygen vacancy", "method": "Plane-wave PAW DFT in VASP 6.6.1, with the potentials In_d, Ga_d_GW, Zn, O and H, at 450 eV, in a periodic amorphous cell of about 72 metal atoms, made self-consistent at the one k-point (¼, ¼, ¼). Each run begins with a rough one in PBEsol, which in a charged cell gives a BRMIX warning, as it starts from neutral atoms. Every run is a single point at a structure that r²SCAN relaxed in our DFT code, in a cell that a learned potential had quenched. A defect's structure is a minimum from a search about one site. It needn't be the lowest there, nor its charge the stable one. The cell has one defect for about 100 O, and a uniform background cancels any charge. Its O are matched to the perfect film's by the least movement, which also names any vacant site, and a distance from the defect is from the nearest of that site and its H. r²SCAN and LAK are meta-GGAs, and HSE06 is a screened hybrid. A shift is a core electron's binding energy, as XPS sees it, less its element's mean in the perfect cell. An initial-state shift has no hole, and is that of the depth of r²SCAN's 1s level, for the metals too. A shift with the hole comes from the cost in total energy of taking an electron from one atom's O 1s, In 3d, Ga 2p or Zn 2p shell and out of the cell, while the valence electrons relax, without spin, and the atoms and the other core electrons are held. That cost less the 1s level's depth is set against its mean over eight O, or two atoms of that metal, drawn at random from the perfect cell, and the difference is added to the initial-state shift. A defect's cell is aligned with the perfect one on the levels of the half of the atoms that lie furthest from the defect. The atoms described are any hydroxyl's O, the nearest metal to any H on metal and, where electrons are trapped, the nearby metal or pair of metals whose spheres gain most s electrons in r²SCAN. Beside an H, those must also match the metals that hold the electrons in our DFT code. If that leaves no O or no metal, the most changed one is added, which is that within 4 Å whose 1s level the defect moves most, up or down. In, Ga and Zn count as bonded to O within 2.65, 2.35 and 2.5 Å, and to H within 2.45, 2.2 and 2.25, and H to O within 1.3.", "film's_making": "The film is modelled by 8 cubic, periodic and stoichiometric cells of 171 atoms, with no surface and no hydrogen of their own. A learned potential cooled each from a melt, at 10 K/ps from 1,900 to 700 K, at no pressure. r²SCAN relaxed the cells to zero pressure, though a cube keeps a shear stress of about 1 GPa, and aged them: it put a vacancy (neutral, and +2) or a proton at each O, or a hydride beside each metal atom, relaxed, undid that and relaxed again, and kept any form that was over 0.04 eV lower with no O–O or metal–metal bond. A wider search can still find lower ones. A sputtered or ALD film isn't made so, and its structure may differ.", "known_errors": "An initial-state shift can have the wrong sign beside a defect: in our first 450 or so defects, r²SCAN's hole added 0.4 to 1.0 eV at a hydroxyl, and took 0.3 to 1.0 eV from a metal with trapped electrons, 0.2 ± 0.1 from a hydride's metal and 0.1 ± 0.2 from an O beside a vacancy. Beside a charged defect that was alone, with no free carriers, the shifts would be roughly 0.2 eV higher for each positive charge and lower for each negative one, which can be 100% of them, and that isn't added. The few drawn atoms leave the zero of the shifts with a hole unsure by about 0.04 eV, or 8% of a shift of 0.5 eV. In five defects' cells, a cutoff of 600 eV or four k-points moved r²SCAN's shifts by at most 0.01 eV, or 2% of their mean size. Between gases, such shifts were within about 5% of those of PySCF with all electrons, though each metal had only two or three gases. No larger cell was tried, and no second code has repeated a film.", "lab_check": "Against hydroxyls' measured O 1s shifts in eight crystalline hydroxides and oxyhydroxides, r²SCAN's were 14% (0.16 eV) off on average, mostly too small, which passes our bar of 25%. LAK's and HSE06's were 12% off. In amorphous InGaZnO₄, ZnGa₂O₄ and ZnAl₂O₄, seven separations of O 1s from a metal's line, less the same in that metal's own oxide, were 92% (0.23 eV) off in r²SCAN, which misses that bar, though the sources themselves scatter by 0.1 to 0.3 eV. The shifts of metal–metal bonds in GaSe and InSe had the right sign and were 33% too small, but are too few for a test. No shift at a vacancy or a hydride was checked.", "series": "XPS shifts: oxygen vacancies in amorphous In–Ga–Zn oxide (In:Ga:Zn = 2:1:1)", "cell": {"name": "cell 3, site 80", "atoms_with_no_defect": "In36 Ga18 Zn18 O99", "side_Å": 13.0, "film's_density_g/cm³": 6.1}, "charge": "+2", "metals_about_the_vacant_site_in_the_perfect_film": "In2Ga", "atoms_within_4_Å_of_the_defect_or_described_below,_by_their_numbers_in_this_cell,_xyz_in_Å": "the vacant site: 0.00 0.00 0.00; O 99: 0.35 1.90 1.08; In 24: 0.41 0.12 2.21; O 113: 1.46 -1.38 1.12; Ga 52: 1.98 -1.24 -0.57; O 133: 0.66 -1.41 -1.86; In 35: -1.52 -1.23 -1.47; In 6: 1.34 2.21 -0.79; O 90: 2.59 0.44 -1.17; O 94: 0.24 1.44 -2.50; O 123: -1.24 -2.63 0.13; O 77: -2.42 0.61 -2.00; O 105: -0.65 -1.62 2.73; Ga 48: -1.44 2.14 -2.31; O 103: -1.10 3.32 -0.90; O 166: -3.24 1.44 1.12; In 22: 0.70 -3.11 2.00; O 157: -0.96 1.27 3.41; In 28: 2.03 -0.37 -3.19; O 110: 2.97 2.43 0.60", "about_this_form": ["A wider search in r²SCAN has since found a lower form at this site and charge.", "The film doesn't go back once this defect is undone, so its changes include a lasting rearrangement."], "atoms": [{"line": "O 1s of atom 94", "is": "the most changed O within 4 Å", "neighbours_(and_how_many_O_each_metal_has)": "Ga at 1.83 Å (4 O), Zn at 1.92 Å (4 O), In at 2.17 Å (5 O), In at 2.63 Å (6 O)", "from_the_defect_Å": 2.9, "in_the_perfect_film": "Ga at 1.80 Å (4 O), Zn at 1.88 Å (4 O), In at 2.17 Å (6 O)", "moved_from_there_Å": 0.09, "initial-state_shift_in_r²SCAN_eV": 0.36, "of_which_the_change_from_the_perfect_film_eV": 0.57, "shift_with_the_hole_eV": {"r²SCAN": 0.54, "LAK": 0.54, "HSE06": 0.54}}, {"line": "Ga 2p of atom 52", "is": "the most changed metal within 4 Å", "neighbours": "O at 1.77, 1.86, 1.87 and 1.88 Å; nearest metal In at 2.76 Å", "from_the_defect_Å": 2.41, "in_the_perfect_film": "O at 1.80, 1.82, 1.84 and 1.90 Å; nearest metal In at 3.05 Å", "moved_from_there_Å": 0.55, "initial-state_shift_in_r²SCAN_eV": -0.09, "of_which_the_change_from_the_perfect_film_eV": 0.21, "shift_with_the_hole_eV": {"r²SCAN": -0.14, "LAK": -0.16, "HSE06": -0.15}}], "other_atoms_within_4_Å": {"columns": "the atom (and its neighbours), its distance from the defect in Å, its initial-state shift in r²SCAN, and the change in that from the perfect film, in eV", "rows": ["O 99 (In3, was In4) 2.21 -0.03 -0.32", "In 24 (5 O) 2.25 -0.28 -0.14", "O 113 (In2Ga) 2.30 -0.11 0.15", "O 133 (In3Ga) 2.43 0.04 0.22", "In 35 (5 O, was 6 O) 2.45 0.31 -0.18", "In 6 (5 O, was 6 O) 2.70 0.19 -0.02", "O 90 (In2Ga2, was InGa2) 2.87 0.06 0.43", "O 123 (In3, was In4) 2.91 0.17 -0.25", "O 77 (In2Ga) 3.20 0.68 0.25", "O 105 (In3) 3.24 -0.59 -0.09", "Ga 48 (4 O) 3.46 0.29 0.16", "O 103 (InGa2, was In2Ga2) 3.61 0.65 -0.10", "O 166 (In3) 3.72 -0.28 0.31", "In 22 (5 O, was 6 O) 3.76 0.00 0.17", "O 157 (In3Zn, was In3) 3.76 0.01 0.11", "In 28 (6 O, was 5 O) 3.79 0.01 -0.06", "O 110 (In2Ga, was In3Ga) 3.88 0.04 0.24"]}, "initial-state_shifts_in_r²SCAN_of_the_cell's_98_O": {"mean_change_from_the_perfect_film_of_the_12_within_4_Å_eV": 0.13, "greatest_eV": {"here": 0.96, "at_the_same_sites_in_the_perfect_film": 0.96}, "number_over_+0.8_eV": {"here": 3, "at_the_same_sites_in_the_perfect_film": 1}}, "rough_addition_to_the_shifts_beside_the_defect_if_it_were_alone,_with_no_background_or_free_carriers,_as_a_point_charge_in_the_film's_calculated_static_permittivity_eV": 0.37, "mean_seconds_for_one_hole_on_16_vCPUs,_with_the_last_two_starting_from_r²SCAN's_orbitals": {"the start in PBEsol": 214, "r²SCAN": 332, "LAK": 404, "HSE06": 2130}, "run_times": ["r²SCAN ground state, with core levels and field gradients, in VASP, 2 runs (170 to 171 atoms): 603 to 623 s each on 16 vCPUs (AMD EPYC, Intel Xeon).", "single points with a core hole in r²SCAN, then LAK, then HSE06, in VASP, 2 runs (170 atoms): 2,273 to 3,890 s each on 16 vCPUs (AMD EPYC, Intel Xeon).", "LAK ground state, with core levels and field gradients, in VASP (170 atoms): 1,722 s on 16 vCPUs (Intel Xeon).", "HSE06 ground state, with core levels and field gradients, in VASP (170 atoms): 2,451 s on 16 vCPUs (Intel Xeon)."]}